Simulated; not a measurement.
{"formula": "Na4ThS4", "space_group": "C2/m", "property": "band gap", "method": {"name": "HSE06, without phonons or spin–orbit coupling, but for the values that name the coupling", "program": "dft", "known_error": "In our tests on 150 semiconductors to which it gave 1 to 4 eV, HSE06 missed the measured gap by 0.3 eV on average, and was up to about 1 eV too narrow in ionic ones."}, "notes": ["The change that spin–orbit coupling makes to the gap is from HSE06 made self-consistent with it.", "Coordinates of k are in the reciprocal axes of the conventional cell."], "values": {"band_gap_eV": 3.48, "gap_type": "direct", "valence_top_at": "zone-boundary point k = (1, 0, −0.5)", "conduction_bottom_at": "zone-boundary point k = (1, 0, −0.5)", "least_direct_gap_eV": 3.48, "band_gap_with_spin_orbit_eV": 3.47, "least_direct_gap_with_spin_orbit_eV": 3.47}, "structure": {"cell": {"a": 13.54, "b": 4.158, "c": 9.911, "beta": 122.08}, "sites": [["Na", "4i", 0.2035, 0, 0.8183], ["Na", "4i", 0.3622, 0, 0.6089], ["Th", "2a", 0, 0, 0], ["S", "4i", 0.212, 0, 0.2848], ["S", "4i", 0.4207, 0, 0.1134]], "relaxed_in": "r²SCAN+rVV10", "starting_structure": "a calculated one from the Alexandria database"}, "ground_state": {"method": "r²SCAN+rVV10", "program": "dft", "energy_above_hull_meV_per_atom": 49, "band_gap_eV": 2.99, "band_gap_with_spin_orbit_eV": 2.98, "magnetic_order": "none"}, "notes_on_the_results": {"notes": ["The conduction bands are as low at the zone-boundary point k = (1, 0, 0), to within 0.01 eV."]}, "run_times": {"this_property": ["HSE06 single point with band energies, 2 runs (9 atoms): 8 s (24 k-points, bands at 1 k-point) and 17 s (54 k-points, bands at 5 k-points) on 16 vCPUs (Intel Xeon).", "HSE06+SOC single point with band energies (9 atoms, 24 k-points, bands at 1 k-point): 37 s on 16 vCPUs (Intel Xeon).", "Together these used 17 vCPU-minutes."]}}